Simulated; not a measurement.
{"material": "PtSn₂ on ZnO(000-1)", "family": "contacts to zinc oxide and gallium oxide", "design": {"semiconductor": "ZnO", "face": "(000-1)", "contact": "PtSn2"}, "name": "PtSn₂ on ZnO(000-1)", "semiconductor": "ZnO", "semiconductor_face": "(000-1)", "contact": "PtSn2", "contact_structure": "relaxed from COD 1539835", "contact_space_group": "Fm-3m", "spin": "none, so any magnetic order is left out", "terminating_element": null, "segregated_element": null, "method": "Periodic cells of alternating semiconductor and contact, each with two interfaces and its own orientation of the contact, which takes the strain. The learned potential PET-MAD chose each cell's endings and arrangement. Our DFT code then relaxed all but the semiconductor's middle in r²SCAN (PAW, 480 eV). A barrier joins r²SCAN's Fermi level to the bulk's HSE06 band edges through the electrostatic potential in that middle, with spin–orbit coupling in the valence edge. It is the named face's, and the interface energy is the mean of that face's and the opposite one's. The interface energy is against the bulk semiconductor and the strained contact, whose strain energy is the learned potential's, at the chemical potentials given, which are in the middle of any range that is left free, and against the pure element for any added atoms. That with no reservoir has each cell at the potentials that favour it least, of those that the two crystals allow. A relaxation has settled once its forces are under 0.12 eV/Å and the next step promises under 0.03 eV, or once they are under 0.35 eV/Å and two steps have gained under 0.03 eV.", "check_against_measurements": {"summary": "This method failed its comparison with measurements on such contacts. Against published electron barriers of 28 contacts on ZnO and β-Ga₂O₃, it was 0.57 eV off (root mean square), and 0.28 eV too low on average. The difference between two contacts was 0.75 eV off, which is worse than the 0.25 eV of predicting none, as it makes barriers vary with the metal far more than measured ones do. Compounds and interface energies are unchecked. That comparison came before the search was made to favour stoichiometric faces, and a rerun of most of its cases was still worse than predicting none. The calculated gaps of ZnO and β-Ga₂O₃ are only 2.50 and 4.19 eV, against a measured 3.35 (as quoted in Allen's thesis, University of Canterbury, 2008) and 4.88 (as quoted by Mock et al., Physical Review B 96, 245205, 2017), so hole barriers are probably too low. So these values are this method's, and aren't known to be a real contact's.", "properties": {}}, "notes": ["with one cell, the barrier is that of the arrangement found, and another search could give a different one", "on this polar face the barrier is rough, as the potential's slope in the semiconductor's middle is followed in a straight line to the face", "every interface is clean and at 0 K; the search lets the outer 3 to 4 Å of each crystal mix, which for a reactive metal can take up most or all of the contact, as that may be only 11 Å thick", "the search is short and can miss the lowest arrangement, and the barriers have no image lowering or band bending", "the k-mesh is shifted to leave out the zone's centre, so states at a band's very edge aren't sampled; a negative barrier means that the Fermi level lies in the band, and its size is rough", "VASP supplied the band edges' small steps from the k-mesh to the true extrema, and the spin–orbit shift", "in choosing the cells, any more or less O than a stoichiometric face has was priced at whichever end of the semiconductor's range of chemical potentials favours it least", "the search could add or remove outer atoms, so the element that meets the contact needn't be the one that usually ends this face"], "electron_barrier_eV": 0.58, "hole_barrier_eV": 1.92, "hse06_band_gap_eV": 2.5, "interface_energy_J_per_m2": 0.94, "interface_energy_with_no_reservoir_J_per_m2": 0.94, "values_are": "means over the cells", "cells_without_a_result": 0, "barrier_standard_error_eV": 0.27, "barrier_standard_error_is": "from the 0.27 eV by which such a contact's cells usually scatter", "chemical_potentials_against_the_elements_eV": {"Zn": -1.64, "O": -1.64, "Pt": -0.78, "Sn": -0.39}, "cells": [{"contact_face": "(111)", "contact_strains_percent": [-6.5, -6.5], "area_angstrom2": 63.6, "formula": "O63Pt16Sn32Zn63", "electron_barrier_eV": 0.58, "hole_barrier_eV": 1.92, "interface_energy_J_per_m2": 0.94, "rough_electron_barrier_at_the_opposite_face_eV": -0.28, "k_mesh": [4, 4, 1], "largest_force_eV_per_angstrom": 0.095, "relaxation_settled": true, "thickest_mixed_layer_angstrom": 0.0, "contact_atoms": 48, "contact_atoms_over_3.6_angstrom_from_the_semiconductors": 37, "structure_from_the_learned_potential": {"lattice_angstrom": [[6.478, 5.61, 0.0], [-8.097, 2.805, 0.0], [0.013, -0.565, 40.623]], "species": ["Sn", "Sn", "Sn", "Sn", "Pt", "Pt", "Pt", "Pt", "Sn", "Sn", "Sn", "Sn", "Zn", "Zn", "Zn", "Zn", "Zn", "Zn", "O", "O", "O", "O", "O", "Zn", "O", "O", "Zn", "Zn", "Zn", "Zn", "Zn", "Zn", "Zn", "O", "O", "O", "O", "O", "O", "O", "Zn", "Zn", "Zn", "Zn", "Zn", "Zn", "Zn", "O", "O", "O", "O", "O", "O", "O", "Zn", "Zn", "Zn", "Zn", "Zn", "Zn", "Zn", "O", "O", "O", "O", "O", "O", "O", "Zn", "Zn", "Zn", "Zn", "Zn", "Zn", "Zn", "O", "O", "O", "O", "O", "O", "O", "Zn", "Zn", "Zn", "Zn", "Zn", "Zn", "Zn", "O", "O", "O", "O", "O", "O", "O", "Zn", "Zn", "Zn", "Zn", "Zn", "Zn", "Zn", "O", "O", "O", "O", "O", "O", "O", "Zn", "Zn", "Zn", "Zn", "Zn", "Zn", "Zn", "O", "O", "O", "O", "O", "O", "O", "Zn", "Zn", "Zn", "Zn", "Zn", "Zn", "Zn", "O", "O", "O", "O", "O", "O", "O", "Sn", "Sn", "Sn", "Sn", "Pt", "Pt", "Pt", "Pt", "Sn", "Sn", "Sn", "Sn", "Sn", "Sn", "Sn", "Sn", "Pt", "Pt", "Pt", "Pt", "Sn", "Sn", "Sn", "Sn", "Sn", "Sn", "Sn", "Sn", "Pt", "Pt", "Pt", "Pt", "Sn", "Sn", "Sn", "Sn"], "cartesian_positions_angstrom": [[-2.326, 1.422, -15.459], [-6.442, 2.93, -15.461], [0.786, 4.221, -15.466], [-3.195, 5.673, -15.333], [1.658, 6.596, -14.741], [5.769, 5.196, -14.391], [-1.618, 3.751, -14.411], [2.45, 2.446, -14.416], [3.222, 4.848, -13.294], [-0.634, 6.121, -13.288], [-4.089, 3.219, -13.294], [0.042, 1.938, -13.157], [-4.814, 2.801, -10.795], [-0.002, 5.67, -10.78], [3.208, 5.596, -10.782], [1.597, 2.772, -10.789], [-0.024, 0.05, -10.801], [-1.564, 2.823, -10.747], [1.626, 6.562, -10.11], [-6.451, 3.709, -10.152], [0.027, 3.801, -10.135], [-1.655, 0.945, -10.147], [3.181, 3.699, -10.085], [-3.241, 5.625, -10.369], [-1.638, 6.631, -10.085], [-3.166, 3.735, -10.078], [1.623, 6.555, -8.115], [-6.472, 3.743, -8.141], [0.006, 3.755, -8.126], [-1.62, 0.938, -8.134], [3.204, 3.751, -8.065], [-1.596, 6.582, -8.066], [-3.224, 3.717, -8.06], [-3.236, 5.62, -7.541], [-1.595, 2.802, -7.516], [0.003, 0.032, -7.514], [1.601, 2.797, -7.513], [3.243, 5.622, -7.517], [0.006, 5.618, -7.514], [-4.862, 2.814, -7.514], [-4.861, 2.808, -5.512], [-3.238, 5.614, -5.523], [-1.611, 2.805, -5.515], [0.004, 5.612, -5.511], [0.0, 0.012, -5.515], [1.614, 2.802, -5.513], [3.24, 5.617, -5.514], [-6.476, 3.743, -4.913], [3.239, 3.742, -4.928], [-3.235, 3.746, -4.929], [-1.62, 6.551, -4.928], [-1.619, 0.94, -4.916], [0.002, 3.745, -4.915], [1.621, 6.549, -4.916], [-6.478, 3.74, -2.929], [3.239, 3.74, -2.929], [-3.239, 3.74, -2.929], [-1.619, 6.545, -2.929], [-1.619, 0.935, -2.929], [0.0, 3.74, -2.929], [1.619, 6.545, -2.929], [-4.858, 2.805, -2.296], [-3.239, 5.61, -2.296], [-1.619, 2.805, -2.296], [0.0, 5.61, -2.296], [0.0, 0.0, -2.296], [1.619, 2.805, -2.296], [3.239, 5.61, -2.296], [-4.858, 2.805, -0.316], [-3.239, 5.61, -0.316], [-1.619, 2.805, -0.316], [0.0, 5.61, -0.316], [0.0, 0.0, -0.316], [1.619, 2.805, -0.316], [3.239, 5.61, -0.316], [-6.478, 3.74, 0.316], [3.239, 3.74, 0.316], [-3.239, 3.74, 0.316], [-1.619, 6.545, 0.316], [-1.619, 0.935, 0.316], [0.0, 3.74, 0.316], [1.619, 6.545, 0.316], [-6.478, 3.74, 2.296], [3.239, 3.74, 2.296], [-3.239, 3.74, 2.296], [-1.619, 6.545, 2.296], [-1.619, 0.935, 2.296], [0.0, 3.74, 2.296], [1.619, 6.545, 2.296], [-4.858, 2.805, 2.929], [-3.239, 5.61, 2.929], [-1.619, 2.805, 2.929], [0.0, 5.61, 2.929], [0.0, 0.0, 2.929], [1.619, 2.805, 2.929], [3.239, 5.61, 2.929], [-4.861, 2.798, 4.903], [-3.242, 5.61, 4.908], [-1.612, 2.8, 4.898], [0.004, 5.598, 4.908], [-0.011, 0.003, 4.903], [1.611, 2.797, 4.901], [3.236, 5.614, 4.908], [-6.481, 3.733, 5.536], [3.226, 3.739, 5.52], [-3.233, 3.731, 5.519], [-1.614, 6.547, 5.515], [-1.624, 0.941, 5.556], [-0.002, 3.729, 5.561], [1.616, 6.544, 5.544], [-3.21, 3.729, 7.48], [-6.485, 3.713, 7.502], [3.2, 3.732, 7.488], [-1.646, 0.952, 7.531], [0.004, 3.713, 7.537], [-1.594, 6.553, 7.484], [1.614, 6.543, 7.525], [-3.239, 5.612, 8.032], [3.232, 5.595, 8.137], [-0.002, 5.587, 8.129], [-4.836, 2.827, 8.128], [-0.025, 0.01, 8.145], [1.613, 2.759, 8.177], [-1.623, 2.814, 8.24], [-3.231, 5.743, 9.965], [3.095, 5.518, 10.12], [-4.752, 2.818, 10.09], [0.014, 5.638, 10.12], [6.356, 5.556, 10.107], [1.725, 2.641, 10.146], [-1.605, 2.886, 10.218], [1.598, 6.602, 10.667], [-1.61, 6.514, 10.688], [3.246, 3.684, 10.707], [-1.731, 0.968, 10.79], [-6.512, 3.532, 10.804], [0.127, 3.704, 10.815], [-3.224, 3.891, 10.83], [-6.448, 2.409, 12.677], [-3.214, 4.932, 12.762], [-2.272, 0.923, 12.847], [0.774, 3.71, 12.854], [1.675, 6.061, 13.914], [-2.35, 7.424, 13.97], [-5.627, 4.65, 14.039], [-1.571, 3.207, 14.131], [3.303, 4.202, 15.006], [-0.731, 5.591, 15.044], [-4.043, 2.749, 15.076], [0.069, 1.317, 15.101], [-2.39, 7.417, 16.931], [1.675, 6.02, 16.921], [-5.605, 4.665, 16.927], [-1.57, 3.239, 16.928], [3.29, 4.172, 18.079], [-0.756, 5.566, 18.061], [0.053, 1.359, 18.04], [-4.002, 2.764, 18.042], [-6.426, 2.301, 19.151], [-2.374, 0.904, 19.158], [-3.187, 5.092, 19.16], [0.852, 3.69, 19.165], [3.287, 4.161, 21.031], [-0.76, 5.576, 21.034], [0.052, 1.355, 21.031], [-3.994, 2.761, 21.036], [0.846, 3.689, 22.119], [-3.187, 5.101, 22.128], [-2.365, 0.882, 22.12], [-6.424, 2.31, 22.126], [-2.367, 7.413, 23.281], [1.671, 6.03, 23.192], [-5.6, 4.655, 23.277], [-1.598, 3.23, 23.276]]}, "structure_relaxed_in_r2scan": {"lattice_angstrom": [[6.478, 5.61, 0.0], [-8.097, 2.805, 0.0], [-0.141, -0.592, 40.632]], "species": ["Sn", "Sn", "Sn", "Sn", "Pt", "Pt", "Pt", "Pt", "Sn", "Sn", "Sn", "Sn", "Zn", "Zn", "Zn", "Zn", "Zn", "Zn", "O", "O", "O", "O", "O", "Zn", "O", "O", "Zn", "Zn", "Zn", "Zn", "Zn", "Zn", "Zn", "O", "O", "O", "O", "O", "O", "O", "Zn", "Zn", "Zn", "Zn", "Zn", "Zn", "Zn", "O", "O", "O", "O", "O", "O", "O", "Zn", "Zn", "Zn", "Zn", "Zn", "Zn", "Zn", "O", "O", "O", "O", "O", "O", "O", "Zn", "Zn", "Zn", "Zn", "Zn", "Zn", "Zn", "O", "O", "O", "O", "O", "O", "O", "Zn", "Zn", "Zn", "Zn", "Zn", "Zn", "Zn", "O", "O", "O", "O", "O", "O", "O", "Zn", "Zn", "Zn", "Zn", "Zn", "Zn", "Zn", "O", "O", "O", "O", "O", "O", "O", "Zn", "Zn", "Zn", "Zn", "Zn", "Zn", "Zn", "O", "O", "O", "O", "O", "O", "O", "Zn", "Zn", "Zn", "Zn", "Zn", "Zn", "Zn", "O", "O", "O", "O", "O", "O", "O", "Sn", "Sn", "Sn", "Sn", "Pt", "Pt", "Pt", "Pt", "Sn", "Sn", "Sn", "Sn", "Sn", "Sn", "Sn", "Sn", "Pt", "Pt", "Pt", "Pt", "Sn", "Sn", "Sn", "Sn", "Sn", "Sn", "Sn", "Sn", "Pt", "Pt", "Pt", "Pt", "Sn", "Sn", "Sn", "Sn"], "cartesian_positions_angstrom": [[-2.339, 1.422, -15.505], [-6.426, 2.916, -15.519], [0.785, 4.232, -15.509], [-3.202, 5.678, -15.339], [1.647, 6.59, -14.772], [5.763, 5.204, -14.51], [-1.633, 3.748, -14.508], [2.426, 2.438, -14.531], [3.22, 4.82, -13.326], [-0.671, 6.124, -13.333], [-4.102, 3.248, -13.326], [0.031, 1.92, -13.174], [-4.799, 2.801, -10.817], [-0.007, 5.679, -10.804], [3.196, 5.572, -10.812], [1.568, 2.769, -10.784], [-0.012, 0.066, -10.776], [-1.553, 2.798, -10.778], [1.625, 6.56, -10.116], [-6.436, 3.709, -10.132], [0.013, 3.812, -10.127], [-1.667, 0.926, -10.138], [3.174, 3.673, -10.082], [-3.242, 5.615, -10.394], [-1.647, 6.634, -10.089], [-3.145, 3.728, -10.081], [1.622, 6.554, -8.143], [-6.465, 3.743, -8.146], [0.0, 3.759, -8.141], [-1.626, 0.934, -8.148], [3.2, 3.748, -8.086], [-1.596, 6.582, -8.088], [-3.221, 3.711, -8.085], [-3.237, 5.617, -7.534], [-1.595, 2.796, -7.5], [0.003, 0.032, -7.502], [1.597, 2.798, -7.498], [3.237, 5.618, -7.503], [0.006, 5.622, -7.501], [-4.856, 2.809, -7.499], [-4.859, 2.807, -5.52], [-3.238, 5.614, -5.536], [-1.611, 2.805, -5.522], [0.003, 5.614, -5.521], [0.0, 0.012, -5.523], [1.614, 2.804, -5.52], [3.239, 5.615, -5.523], [-6.476, 3.741, -4.902], [3.24, 3.74, -4.913], [-3.234, 3.745, -4.913], [-1.621, 6.55, -4.913], [-1.62, 0.938, -4.903], [0.001, 3.746, -4.903], [1.621, 6.548, -4.904], [-6.478, 3.74, -2.929], [3.239, 3.74, -2.929], [-3.239, 3.74, -2.929], [-1.619, 6.545, -2.929], [-1.619, 0.935, -2.929], [0.0, 3.74, -2.929], [1.619, 6.545, -2.929], [-4.858, 2.805, -2.296], [-3.239, 5.61, -2.296], [-1.619, 2.805, -2.296], [0.0, 5.61, -2.296], [0.0, 0.0, -2.296], [1.619, 2.805, -2.296], [3.239, 5.61, -2.296], [-4.858, 2.805, -0.316], [-3.239, 5.61, -0.316], [-1.619, 2.805, -0.316], [0.0, 5.61, -0.316], [0.0, 0.0, -0.316], [1.619, 2.805, -0.316], [3.239, 5.61, -0.316], [-6.478, 3.74, 0.316], [3.239, 3.74, 0.316], [-3.239, 3.74, 0.316], [-1.619, 6.545, 0.316], [-1.619, 0.935, 0.316], [0.0, 3.74, 0.316], [1.619, 6.545, 0.316], [-6.478, 3.74, 2.296], [3.239, 3.74, 2.296], [-3.239, 3.74, 2.296], [-1.619, 6.545, 2.296], [-1.619, 0.935, 2.296], [0.0, 3.74, 2.296], [1.619, 6.545, 2.296], [-4.858, 2.805, 2.929], [-3.239, 5.61, 2.929], [-1.619, 2.805, 2.929], [0.0, 5.61, 2.929], [0.0, 0.0, 2.929], [1.619, 2.805, 2.929], [3.239, 5.61, 2.929], [-4.859, 2.797, 4.912], [-3.24, 5.61, 4.918], [-1.61, 2.799, 4.903], [0.007, 5.598, 4.919], [-0.01, 0.002, 4.91], [1.611, 2.795, 4.908], [3.237, 5.616, 4.919], [-6.481, 3.731, 5.53], [3.225, 3.737, 5.51], [-3.23, 3.728, 5.511], [-1.612, 6.548, 5.512], [-1.621, 0.942, 5.554], [-0.002, 3.727, 5.555], [1.617, 6.545, 5.543], [-3.2, 3.719, 7.485], [-6.487, 3.704, 7.509], [3.195, 3.73, 7.493], [-1.636, 0.955, 7.546], [0.003, 3.708, 7.546], [-1.591, 6.556, 7.496], [1.616, 6.548, 7.543], [-3.24, 5.608, 7.995], [3.238, 5.594, 8.11], [0.0, 5.582, 8.11], [-4.832, 2.833, 8.12], [-0.023, 0.006, 8.155], [1.611, 2.751, 8.166], [-1.617, 2.812, 8.257], [-3.238, 5.725, 9.933], [3.104, 5.518, 10.107], [-4.745, 2.829, 10.096], [0.021, 5.632, 10.118], [6.359, 5.537, 10.138], [1.724, 2.618, 10.145], [-1.591, 2.891, 10.255], [1.607, 6.602, 10.597], [-1.62, 6.48, 10.642], [3.244, 3.68, 10.649], [-1.728, 0.963, 10.801], [-6.511, 3.518, 10.819], [0.157, 3.7, 10.828], [-3.218, 3.896, 10.832], [-6.398, 2.427, 12.725], [-3.161, 4.972, 12.757], [-2.246, 0.911, 12.858], [0.831, 3.743, 12.859], [1.732, 6.079, 13.984], [-2.292, 7.456, 14.0], [-5.571, 4.668, 14.047], [-1.518, 3.232, 14.102], [3.359, 4.2, 15.02], [-0.698, 5.598, 15.045], [-3.979, 2.784, 15.074], [0.114, 1.357, 15.097], [-2.385, 7.419, 16.907], [1.672, 6.032, 16.896], [-5.605, 4.666, 16.925], [-1.578, 3.25, 16.925], [3.289, 4.183, 18.08], [-0.75, 5.575, 18.078], [0.051, 1.361, 18.039], [-4.01, 2.766, 18.068], [-6.441, 2.307, 19.162], [-2.372, 0.906, 19.16], [-3.191, 5.105, 19.164], [0.849, 3.691, 19.162], [3.237, 4.162, 20.998], [-0.8, 5.562, 21.011], [0.014, 1.357, 21.0], [-4.036, 2.754, 20.994], [0.808, 3.682, 22.1], [-3.233, 5.096, 22.066], [-2.402, 0.883, 22.076], [-6.463, 2.301, 22.075], [-2.426, 7.402, 23.245], [1.626, 6.031, 23.165], [-5.642, 4.643, 23.252], [-1.659, 3.231, 23.248]]}}], "run_times": ["structure search with the learned potential PET-MAD (174 atoms): 794 s on 16 vCPUs (AMD EPYC).", "r²SCAN relaxation in our DFT code (174 atoms): 523 s on 16 vCPUs (Intel Xeon).", "r²SCAN single point in our DFT code (174 atoms): 1,701 s on 16 vCPUs (AMD EPYC)."]}